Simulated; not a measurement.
{"material": "HfO2, as a (101) film at +3% biaxial strain", "series": ["HfO2, in a cell of 32 formula units, as a film at +3% strain: the film's plane changes", "Fluorite oxides, in a cell of 32 formula units, as a (101) film at +3% strain: the host changes", "HfO2, in a cell of 32 formula units, as a (101) film: the strain changes"], "method": "Plane-wave PAW DFT in our DFT code, with static nuclei, in a neutral periodic cell of 32 formula units, Hf32O64. Structures were searched with the learned potential PET-MAD, which also proposed the steps, and relaxed on r²SCAN+rVV10's forces at the k-point (¼, ¼, ¼). Values in r²SCAN, PBEsol and LDA are each relaxed again in that functional, on its own lattice, and HSE06's are single points on the r²SCAN+rVV10 structures. Energies, gaps and charges are taken on four k-points that include Γ, after a search for lower electronic states, which also tries spin in the main method, and in the others if the gap is narrow. A gap is between the last filled and the first empty level there, a defect's included. The smooth cutoff is centred at 570 eV, or 510 eV in HSE06. The film is a bulk cell with no surfaces, whose plane is held at this strain from the same composition's stress-free polar phase (positive is tensile). It can stretch and shear out of that plane. The polar phase's long axis is a, its polar and spacer layers alternate along b, and its polar axis is c. Space groups are those of the pure oxides. Each phase was tested for a plateau by relaxing its atoms further, towards 0.001 eV/Å, and then its cell if they moved, and any fall of over 0.5 meV per formula unit was kept. Coordinations are Hoppe's effective ones, with their weighted bond lengths. Each rival phase is clamped to the same plane, in the lowest of the orientations that fit it best. The polar phase has the film's named orientation, and is listed again in its own lowest one, which is the fair match for its rivals. Lattices are in the first one's axes. The other methods keep the main one's orientations, which needn't be their lowest, as the functionals differ in how far they favour a denser one. A phase that wasn't found may last in an orientation that fits less well. Two cells' levels are lined up by the mean electrostatic potential at their O atoms. There is no vibrational, surface or interface energy.", "known_errors": ["The checks against measurements give mean differences, for r²SCAN+rVV10 unless another method is named. Our marks were set beforehand. A value's is in brackets, and changes between compositions or stresses have to be within 50% of their size, with 80% going the right way.", "The polar phase's lattice constants, against measured ones of HfO2 with Ce, Y or Zr and of ZrO2: 0.6% off on 16 values (mark 1%). This met our marks.", "The HSE06 gap, against a film of Hf0.5Zr0.5O2: 6% too high on 1 value (mark 10%). This met our marks.", "The tetragonal phase's energy over the monoclinic's at 0 K, against the heats of that change in hot HfO2 and ZrO2: 28% too high on 2 values (mark 30%); the change is 98% off. This missed our marks.", "Whether the dopants with which one lab found a high remanent polarisation (Y, La, Sr, Ba, Nd, Sm and Er) favour polar over monoclinic HfO2, at 6.25%, more than those with a low one (Al, Ga, In, Mg, Co and Ni): 42 of 42 pairs go the right way. This met our marks. The order within either group wasn't tested.", "Which way HfO2's phases move with more Y, Sr, Ba, Mg or Ce, against experiment: 5 of 6 go the right way. This met our marks. The wrong one is Mg's.", "Other dopants weren't checked, nor the effects of vacancies or strain.", "VASP's r²SCAN+rVV10 differs by 6% on 23 energies (of 36 meV per formula unit on average).", "In undoped crystals, on 33 energies (of 47 meV per formula unit on average), the differences from the RPA are 6% for r²SCAN+rVV10, 33% for r²SCAN, 13% for PBEsol, 35% for LDA and 50% for HSE06.", "A doped cell's stress-free phases are searched twice, the second time harder. So a lower form may remain.", "Another quasi-random arrangement of the dopants changed 84 energies between phases by 24% on average, and 28 meV per formula unit at most."], "doubts": ["Some of these results are doubtful; see the notes after them."], "energy_over_the_polar_phase_meV_per_formula_unit": {"monoclinic (P2₁/c)": {"r²SCAN+rVV10": -57.9, "r²SCAN": -61.6, "PBEsol": -62.1, "LDA": -58.4, "HSE06": -38.6, "methods_agree_on_the_sign": "yes"}, "antipolar orthorhombic (Pbca)": {"r²SCAN+rVV10": -9.2, "r²SCAN": -1.8, "PBEsol": -7.9, "LDA": -12.6, "HSE06": 3.6, "methods_agree_on_the_sign": "no"}, "tetragonal (P4₂/nmc)": {"r²SCAN+rVV10": 27.7, "r²SCAN": 25.3, "PBEsol": 21.2, "LDA": 21.7, "HSE06": 29.6, "methods_agree_on_the_sign": "yes"}, "non-polar orthorhombic (Pbcn)": {"r²SCAN+rVV10": 0.1, "r²SCAN": -40.6, "PBEsol": 1.5, "LDA": 56.6, "HSE06": -48.8, "methods_agree_on_the_sign": "no"}, "best-oriented polar": {"r²SCAN+rVV10": 0.0, "r²SCAN": 0.0, "PBEsol": 0.0, "LDA": 0.0, "HSE06": 0.0, "methods_agree_on_the_sign": "too close to tell"}}, "lowest_of_these": {"r²SCAN+rVV10": "monoclinic", "r²SCAN": "monoclinic", "PBEsol": "monoclinic", "LDA": "monoclinic", "HSE06": "Pbcn"}, "changes": {"from": "HfO2, as a (101) film at 0% biaxial strain", "the monoclinic (P2₁/c) phase's energy over that of the polar phase in the film's named orientation, in meV per formula unit": {"methods_agree_on_the_sign": "yes", "note": "In the other case a cell that this rests on has partly collapsed towards another phase or variant."}, "the antipolar orthorhombic (Pbca) phase's energy over that of the polar phase in the film's named orientation, in meV per formula unit": {"r²SCAN+rVV10": 9.4, "r²SCAN": 13.2, "PBEsol": 7.8, "LDA": 4.9, "HSE06": 17.8, "methods_agree_on_the_sign": "yes"}, "the tetragonal (P4₂/nmc) phase's energy over that of the polar phase in the film's named orientation, in meV per formula unit": {"r²SCAN+rVV10": -55.2, "r²SCAN": -58.9, "PBEsol": -55.6, "LDA": -48.4, "HSE06": -50.1, "methods_agree_on_the_sign": "yes"}, "the best-oriented polar phase's energy over that of the polar phase in the film's named orientation, in meV per formula unit": {"r²SCAN+rVV10": 0.0, "r²SCAN": 0.0, "PBEsol": 0.0, "LDA": 0.0, "HSE06": 0.0, "methods_agree_on_the_sign": "too close to tell"}, "the polar phase's gap, in eV": {"r²SCAN+rVV10": -0.12, "r²SCAN": -0.1, "PBEsol": -0.12, "LDA": -0.15, "HSE06": -0.12, "methods_agree_on_the_sign": "yes"}, "the polar phase's last filled and first empty levels, in eV": {"HSE06": [0.05, -0.08]}}, "phases": {"polar orthorhombic (Pca2₁)": {"search": "PET-MAD relaxed 1 start, of which 1 kept this phase, and r²SCAN+rVV10 refined 1.", "r²SCAN+rVV10": {"a_b_c_A": [5.254, 5.169, 5.056], "angles_deg": [90.0, 93.1, 90.0], "volume_per_cation_site_A3": 34.28, "by_element": {"Hf": {"coordination": 6.6, "bond_A": 2.144, "bader_charge_e": 2.74}, "O": {"coordination": 3.4, "bond_A": 2.145, "bader_charge_e": -1.37}}, "mean_anion_shifts_from_fluorite_A": {"tetragonal_along_a": 0.365, "polar_along_c": 0.248, "antipolar_along_c": 0.254}, "mean_stress_in_the_plane_GPa": 10.0}, "r²SCAN": {"a_b_c_A": [5.278, 5.181, 5.066], "angles_deg": [90.0, 93.0, 90.0]}, "PBEsol": {"a_b_c_A": [5.25, 5.168, 5.053], "angles_deg": [90.0, 93.1, 90.0]}, "LDA": {"a_b_c_A": [5.198, 5.127, 5.012], "angles_deg": [90.0, 93.1, 90.0]}, "gap_eV": {"r²SCAN+rVV10": 4.85, "r²SCAN": 4.88, "PBEsol": 4.26, "LDA": 4.22, "HSE06": 6.02}}, "monoclinic (P2₁/c)": {"search": "PET-MAD relaxed 2 starts, of which 2 kept this phase, and r²SCAN+rVV10 refined 2.", "r²SCAN+rVV10": {"a_b_c_A": [5.115, 5.169, 4.989], "angles_deg": [90.0, 95.6, 90.0], "volume_per_cation_site_A3": 32.82, "by_element": {"Hf": {"coordination": 6.7, "bond_A": 2.114, "bader_charge_e": 2.72}, "O": {"coordination": 3.4, "bond_A": 2.111, "bader_charge_e": -1.36}}, "mean_stress_in_the_plane_GPa": -8.4}, "r²SCAN": {"a_b_c_A": [5.143, 5.181, 4.997], "angles_deg": [90.0, 95.5, 90.0]}, "PBEsol": {"a_b_c_A": [5.119, 5.168, 4.982], "angles_deg": [90.0, 95.6, 90.0]}, "LDA": {"a_b_c_A": [5.063, 5.127, 4.944], "angles_deg": [90.0, 95.6, 90.0]}, "gap_eV": {"r²SCAN+rVV10": 4.95, "r²SCAN": 4.92, "PBEsol": 4.34, "LDA": 4.35, "HSE06": 6.1}, "last_filled_and_first_empty_levels'_shifts_from_the_polar_phase_eV": {"HSE06": [-0.23, -0.15]}}, "antipolar orthorhombic (Pbca)": {"search": "PET-MAD relaxed 6 starts, of which 6 kept this phase, and r²SCAN+rVV10 refined 4.", "r²SCAN+rVV10": {"a_b_c_A": [5.135, 5.169, 5.087], "angles_deg": [90.0, 94.1, 90.0], "volume_per_cation_site_A3": 33.67, "by_element": {"Hf": {"coordination": 6.8, "bond_A": 2.146, "bader_charge_e": 2.73}, "O": {"coordination": 3.4, "bond_A": 2.145, "bader_charge_e": -1.37}}, "mean_stress_in_the_plane_GPa": 7.2}, "r²SCAN": {"a_b_c_A": [5.15, 5.181, 5.101], "angles_deg": [90.0, 94.2, 90.0]}, "PBEsol": {"a_b_c_A": [5.132, 5.168, 5.085], "angles_deg": [90.0, 94.1, 90.0]}, "LDA": {"a_b_c_A": [5.087, 5.127, 5.043], "angles_deg": [90.0, 94.1, 90.0]}, "gap_eV": {"r²SCAN+rVV10": 4.71, "r²SCAN": 4.7, "PBEsol": 4.12, "LDA": 4.11, "HSE06": 5.87}, "last_filled_and_first_empty_levels'_shifts_from_the_polar_phase_eV": {"HSE06": [-0.08, -0.22]}}, "tetragonal (P4₂/nmc)": {"search": "PET-MAD relaxed 2 starts, of which 2 kept this phase, and r²SCAN+rVV10 refined 2.", "r²SCAN+rVV10": {"a_b_c_A": [5.038, 5.169, 5.189], "angles_deg": [90.0, 94.1, 90.0], "volume_per_cation_site_A3": 33.7, "by_element": {"Hf": {"coordination": 6.4, "bond_A": 2.126, "bader_charge_e": 2.73}, "O": {"coordination": 3.3, "bond_A": 2.131, "bader_charge_e": -1.37}}, "mean_stress_in_the_plane_GPa": 2.5}, "r²SCAN": {"a_b_c_A": [5.049, 5.181, 5.208], "angles_deg": [90.0, 94.1, 90.0]}, "PBEsol": {"a_b_c_A": [5.036, 5.168, 5.182], "angles_deg": [90.0, 94.1, 90.0]}, "LDA": {"a_b_c_A": [4.997, 5.127, 5.128], "angles_deg": [90.0, 94.2, 90.0]}, "gap_eV": {"r²SCAN+rVV10": 5.31, "r²SCAN": 5.35, "PBEsol": 4.73, "LDA": 4.68, "HSE06": 6.5}, "last_filled_and_first_empty_levels'_shifts_from_the_polar_phase_eV": {"HSE06": [-0.24, 0.24]}}, "non-polar orthorhombic (Pbcn)": {"search": "PET-MAD relaxed 2 starts, of which 2 kept this phase, and r²SCAN+rVV10 refined 2.", "r²SCAN+rVV10": {"a_b_c_A": [5.683, 5.169, 4.921], "angles_deg": [90.0, 89.5, 90.0], "volume_per_cation_site_A3": 36.14, "by_element": {"Hf": {"coordination": 5.8, "bond_A": 2.077, "bader_charge_e": 2.74}, "O": {"coordination": 2.9, "bond_A": 2.077, "bader_charge_e": -1.37}}, "mean_stress_in_the_plane_GPa": -1.9}, "r²SCAN": {"a_b_c_A": [5.711, 5.181, 4.926], "angles_deg": [90.0, 89.5, 90.0]}, "PBEsol": {"a_b_c_A": [5.684, 5.168, 4.922], "angles_deg": [90.0, 89.4, 90.0]}, "LDA": {"a_b_c_A": [5.617, 5.127, 4.893], "angles_deg": [90.0, 89.5, 90.0]}, "gap_eV": {"r²SCAN+rVV10": 5.49, "r²SCAN": 5.44, "PBEsol": 4.85, "LDA": 4.91, "HSE06": 6.64}, "last_filled_and_first_empty_levels'_shifts_from_the_polar_phase_eV": {"HSE06": [-0.46, 0.16]}}, "best-oriented polar": {"search": "PET-MAD relaxed 6 starts, of which 6 kept this phase, and r²SCAN+rVV10 refined 4.", "r²SCAN+rVV10": {"a_b_c_A": [5.254, 5.169, 5.056], "angles_deg": [90.0, 93.1, 90.0], "volume_per_cation_site_A3": 34.28, "by_element": {"Hf": {"coordination": 6.6, "bond_A": 2.144, "bader_charge_e": 2.74}, "O": {"coordination": 3.4, "bond_A": 2.145, "bader_charge_e": -1.37}}, "mean_stress_in_the_plane_GPa": 10.0}, "r²SCAN": {"a_b_c_A": [5.278, 5.181, 5.066], "angles_deg": [90.0, 93.0, 90.0]}, "PBEsol": {"a_b_c_A": [5.25, 5.168, 5.053], "angles_deg": [90.0, 93.1, 90.0]}, "LDA": {"a_b_c_A": [5.196, 5.127, 5.013], "angles_deg": [90.0, 93.1, 90.0]}, "gap_eV": {"r²SCAN+rVV10": 4.85, "r²SCAN": 4.88, "PBEsol": 4.26, "LDA": 4.21, "HSE06": 6.02}, "last_filled_and_first_empty_levels'_shifts_from_the_polar_phase_eV": {"HSE06": [0.0, 0.0]}}}, "r²SCAN+rVV10_structure_of_the_polar_phase": {"cell_A": [[10.505, -0.001, -0.281], [0.0, 10.338, 0.0], [-0.271, -0.001, 10.109]], "fractional_positions": {"Hf": "0.0156 0.0099 0.9986; 0.0156 0.0099 0.4986; 0.9844 0.2459 0.2514; 0.9844 0.2459 0.7514; 0.0156 0.5099 0.9986; 0.0156 0.5099 0.4986; 0.9844 0.7459 0.2514; 0.9844 0.7459 0.7514; 0.2344 0.0040 0.2514; 0.2344 0.0040 0.7514; 0.2656 0.2402 0.9986; 0.2656 0.2402 0.4986; 0.2343 0.5040 0.2514; 0.2344 0.5040 0.7514; 0.2656 0.7402 0.9986; 0.2656 0.7402 0.4986; 0.5156 0.0099 0.9986; 0.5156 0.0099 0.4986; 0.4844 0.2459 0.2514; 0.4844 0.2459 0.7514; 0.5156 0.5099 0.9986; 0.5156 0.5099 0.4986; 0.4844 0.7459 0.2514; 0.4844 0.7459 0.7514; 0.7344 0.0040 0.2514; 0.7343 0.0040 0.7514; 0.7656 0.2402 0.9986; 0.7656 0.2402 0.4986; 0.7343 0.5040 0.2514; 0.7344 0.5040 0.7514; 0.7656 0.7402 0.9986; 0.7656 0.7402 0.4986", "O": "0.1410 0.1392 0.1243; 0.1145 0.1415 0.3746; 0.1410 0.1392 0.6243; 0.1145 0.1415 0.8746; 0.0665 0.4066 0.1744; 0.1791 0.4068 0.4250; 0.0665 0.4066 0.6744; 0.1791 0.4068 0.9250; 0.1410 0.6392 0.1243; 0.1145 0.6415 0.3746; 0.1410 0.6392 0.6243; 0.1145 0.6415 0.8746; 0.0665 0.9066 0.1744; 0.1791 0.9068 0.4250; 0.0665 0.9066 0.6744; 0.1791 0.9068 0.9250; 0.3910 0.1109 0.1242; 0.3645 0.1086 0.3745; 0.3910 0.1109 0.6242; 0.3645 0.1086 0.8745; 0.3165 0.3435 0.1745; 0.4291 0.3432 0.4249; 0.3165 0.3435 0.6745; 0.4291 0.3432 0.9249; 0.3910 0.6109 0.1242; 0.3645 0.6086 0.3745; 0.3910 0.6109 0.6242; 0.3645 0.6086 0.8745; 0.3165 0.8435 0.1745; 0.4291 0.8432 0.4249; 0.3165 0.8435 0.6745; 0.4291 0.8432 0.9249; 0.6410 0.1392 0.1243; 0.6145 0.1415 0.3746; 0.6410 0.1392 0.6243; 0.6145 0.1415 0.8746; 0.5665 0.4066 0.1744; 0.6791 0.4068 0.4250; 0.5665 0.4066 0.6744; 0.6791 0.4068 0.9250; 0.6410 0.6392 0.1243; 0.6145 0.6415 0.3746; 0.6410 0.6392 0.6243; 0.6145 0.6415 0.8746; 0.5665 0.9065 0.1744; 0.6791 0.9068 0.4250; 0.5665 0.9066 0.6744; 0.6791 0.9068 0.9250; 0.8910 0.1109 0.1242; 0.8645 0.1086 0.3745; 0.8910 0.1109 0.6242; 0.8645 0.1086 0.8746; 0.8165 0.3435 0.1745; 0.9291 0.3432 0.4249; 0.8165 0.3435 0.6745; 0.9291 0.3432 0.9249; 0.8910 0.6109 0.1242; 0.8645 0.6086 0.3745; 0.8910 0.6109 0.6242; 0.8645 0.6086 0.8745; 0.8165 0.8435 0.1745; 0.9291 0.8432 0.4249; 0.8165 0.8435 0.6745; 0.9291 0.8432 0.9249"}}, "notes_on_the_results": {"doubts": ["The cell that is listed as tetragonal is so only on average. It has distorted with the cell's own period, and only 25% of the Hf and Zr that could have eight bonds keep them. An undistorted tetragonal phase would lie higher."]}, "run_times": ["one phase's search with PET-MAD, and its r²SCAN+rVV10 relaxations in our DFT code, 5 runs (96 atoms): 79 to 106 s each on 4 vCPUs (AMD EPYC).", "tighter r²SCAN+rVV10 relaxations of the phases in our DFT code, 7 runs (96 atoms): 50 to 188 s each on 8 vCPUs (AMD EPYC, Intel Xeon).", "one phase's r²SCAN+rVV10 relaxations in our DFT code as a clamped film, with starts and steps from PET-MAD, 6 runs (96 atoms): 97 to 651 s each on 8 vCPUs (AMD EPYC, Intel Xeon).", "r²SCAN+rVV10 single points in our DFT code, with a search for lower electronic states and Bader charges (96 atoms): 2,456 s on 8 vCPUs (Intel Xeon).", "the phases, bands and saddle relaxed again in r²SCAN, in our DFT code, with steps from PET-MAD (96 atoms): 4,291 s on 8 vCPUs (Intel Xeon).", "tighter r²SCAN relaxations of the phases in our DFT code (96 atoms): 488 s on 8 vCPUs (AMD EPYC 9755).", "r²SCAN single points in our DFT code, with a search for lower electronic states (96 atoms): 1,519 s on 8 vCPUs (AMD EPYC 9755).", "the phases, bands and saddle relaxed again in PBEsol, in our DFT code, with steps from PET-MAD (96 atoms): 1,924 s on 8 vCPUs (Intel Xeon).", "tighter PBEsol relaxations of the phases in our DFT code (96 atoms): 301 s on 8 vCPUs (Intel Xeon).", "PBEsol single points in our DFT code, with a search for lower electronic states (96 atoms): 258 s on 8 vCPUs (Intel Xeon).", "the phases, bands and saddle relaxed again in LDA, in our DFT code, with steps from PET-MAD (96 atoms): 2,987 s on 8 vCPUs (Intel Xeon).", "tighter LDA relaxations of the phases in our DFT code (96 atoms): 301 s on 8 vCPUs (Intel Xeon).", "LDA single points in our DFT code, with a search for lower electronic states (96 atoms): 332 s on 8 vCPUs (AMD EPYC 9755).", "HSE06 single points in our DFT code, with a search for lower electronic states, 2 runs (96 atoms): 78 to 85 s each on one H100.", "r²SCAN+rVV10 single points in our DFT code, with a search for lower electronic states (96 atoms): 283 s on 8 vCPUs (AMD EPYC 9755)."]}